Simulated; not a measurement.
{"formula": "K2NpZr2S6", "space_group": "C2/m", "property": "electric field gradients and quadrupole couplings", "method": {"name": "r²SCAN+rVV10", "program": "dft", "known_error": "In our tests on 74 crystals, none a known magnet or with a U, 83 quadrupole couplings lay typically 10% from the measured ones, but small ones can be far off, and in four salts with nearly degenerate d orbitals Fe's Mössbauer splittings were mostly 1.6 to 3 times too large."}, "notes": ["The gradients are for atoms at rest. Vzz is the tensor's principal value of largest size. A coupling is the size of eQVzz/h, for the isotope's tabulated quadrupole moment Q (Stone, IAEA, INDC(NDS)-0833, 2021). A site's number counts its element's sites in the structure's order.", "Spin–orbit coupling is left out, which can move the gradients at and beside Np. In our tests it moved some heavy elements' by next to nothing, and Bi's in Bi₂Se₃ by over half.", "The gradients are those of the magnetic state, whose order, uneven filling of the orbitals or slight distortion can give a site a gradient or an asymmetry that the structure's symmetry forbids. Where it makes a site's atoms differ, the largest is given. An NQR line leaves out the hyperfine field of that order, which would split it.", "The remaining notes are on the crystal's structure and ground state.", "A partly filled 5f shell has several states in r²SCAN, and a calculation can end in one that is up to 0.1 eV per atom above the lowest, with another gap and another ranking of the magnetic orders. In our tests, r²SCAN's volumes for metals with moments on uranium, plutonium or americium ran from 6% too small to 15% too large.", "The ground state's moments on neptunium are the spins alone, without the orbital moments that spin–orbit coupling brings. The real moments on neptunium, and their order, may be quite different, and in many such metals they vanish.", "r²SCAN+rVV10 can give a metal moments that are too large, or that the real one lacks, and can choose the wrong order."], "caution": "Some of these results are doubtful; see the notes after them.", "structure": {"cell": {"a": 6.578, "b": 11.491, "c": 7.753, "beta": 106.01}, "sites": [["K", "4g", 0, 0.1631, 0], ["Np", "2c", 0, 0, 0.5], ["Zr", "4h", 0, 0.3338, 0.5], ["S", "4i", 0.2892, 0, 0.2994], ["S", "8j", 0.2395, 0.176, 0.6986]], "relaxed_in": "r²SCAN+rVV10", "starting_structure": "a calculated one from the Alexandria database"}, "values": {"sites": {"K": {"Vzz_1e21_V_per_m2": -1.99, "asymmetry": 0.13, "Vzz_axis": "at 42° to its shortest bond (to S)", "isotope": "39K", "quadrupole_coupling_size_MHz": 2.91, "highest_NQR_line_MHz": 1.46}, "Np": {"Vzz_1e21_V_per_m2": null}, "Zr": {"Vzz_1e21_V_per_m2": -1.05, "asymmetry": 0.33, "isotope": "91Zr", "quadrupole_coupling_size_MHz": 4.48, "highest_NQR_line_MHz": 1.32}, "S1": {"Vzz_1e21_V_per_m2": -1.26, "asymmetry": 0.34, "isotope": "33S", "quadrupole_coupling_size_MHz": 2.12, "highest_NQR_line_MHz": 1.08}, "S2": {"Vzz_1e21_V_per_m2": -1.1, "asymmetry": 0.47, "isotope": "33S", "quadrupole_coupling_size_MHz": 1.85, "highest_NQR_line_MHz": 0.958}}}, "ground_state": {"method": "r²SCAN+rVV10", "program": "dft", "energy_above_hull_meV_per_atom": 30, "magnetic_order": "antiferromagnetic", "kind_of_order_is_decided_in_this_method": false}, "notes_on_the_results": {"notes": ["In 10²¹ V/m², Vzz comes out as +14.4 (asymmetry 0.06) at Np. That isn't given as a value, since the f shell may be partly filled, and this calculation can't be relied on for which of its orbitals are filled.", "At Zr, S1 and S2, a coarser mesh of k-points may change the gradient by up to a quarter, or by 0.04 × 10²¹ V/m² where it is small.", "The remaining notes are on the crystal's structure and ground state.", "The magnetic order is undecided, since the lowest states are too close to rank with confidence.", "The ground state's Fermi level lies about 0.3 eV above a gap of about 0.6 eV, with 2 electrons between them for every 22 atoms. DFT can miss strong correlation in the 5f bands of neptunium, so the real states at the Fermi level may be quite different."]}, "run_times": {"this_property": ["r²SCAN+rVV10 single point with electric field gradients, 2 runs (22 atoms, spin-polarised): 5.5 min (192 k-points) and 14 min (384 k-points) on 16 vCPUs (Intel Xeon)."]}}